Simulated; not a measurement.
{"formula": "La2YRh9", "space_group": "R-3m", "property": "relaxed structure and formation energy", "method": {"name": "r²SCAN", "program": "dft", "known_error": "On alloys and other crystals with few anions or none in our tests, it missed measured formation enthalpies by 0.05 eV per atom and volumes by 1.5% on average. Its competing phases and elements may have used any of our builds. Put on one zero, their energies agreed within 0.13 meV per atom in nine of ten, but about one magnetic run in fifty ended in another state."}, "notes": ["A learned potential took the relaxation's first steps, and DFT finished it. No distortion of lower symmetry was looked for, except any that an order of spins or orbitals brings, so the crystal may be unstable against one.", "The hull is built from a list of measured and predicted phases of these elements, in the same method. Most of those were relaxed by a learned potential and then loosely by DFT, which in a few left the potential's cell as it was.", "In our tests the cohesive energies of 22 transition metals missed by 0.4 eV per atom on average, and a compound carries its elements' errors in proportion.", "The states at the Fermi level are averaged over about 0.1 eV.", "A label such as Rh1 counts that element's sites, in the structure's order.", "The formation energy is relative to double hcp La, hcp Y (ferromagnetic in r²SCAN, unlike the real metal; the moments lower that metal by about 40 meV per Y atom) and fcc Rh.", "Our list of phases has no other structure of this formula, so none was compared."], "values": {"formation_energy_eV_per_atom": -0.54, "energy_above_hull_meV_per_atom": 32, "cohesive_energy_eV_per_atom": 5.62, "band_gap_eV": 0.0, "states_at_fermi_level_per_eV_per_atom": 0.99, "unenhanced_sommerfeld_coefficient_mJ_per_K2_per_mol_of_atoms": 2.32, "density_g_per_cm3": 10.06, "volume_Å3_per_atom": 17.79, "magnetic_order": "none", "dimensions_of_bonding": 3, "is_polar": false, "nearest_neighbours_Å": {"Rh–Rh": 2.6, "Y–Rh": 3.04, "La–Rh": 3.06}, "neighbours": {"La": "12 Rh (6 at 3.06, 3 at 3.13 and 3 at 3.43 Å), 3 La at 3.40 Å and 1 Y at 3.69 Å", "Y": "18 Rh (6 at 3.04 and 12 at 3.38 Å) and 2 La at 3.69 Å", "Rh1": "6 Rh at 2.77 Å and 6 La at 3.13 Å [icosahedron]", "Rh2": "9 Rh (3 at 2.60, 3 at 2.63 and 3 at 3.04 Å) and 3 Y at 3.04 Å", "Rh3": "7 Rh at 2.60 to 2.77 Å, 3 La (2 at 3.06 and 1 at 3.43 Å) and 2 Y at 3.38 Å [icosahedron]"}, "lowest_mixture_of_other_formulas": [{"formula": "LaRh3", "space_group": "P6_3/mmc", "share_of_atoms": 0.5, "formation_energy_eV_per_atom": -0.553, "structure_is_from": "the Materials Project"}, {"formula": "LaY2Rh9", "space_group": "R-3m", "share_of_atoms": 0.5, "formation_energy_eV_per_atom": -0.592, "structure_is_from": "Alexandria"}], "energy_above_that_mixture_meV_per_atom": 32}, "structure": {"cell": {"a": 5.266, "c": 26.661}, "sites": [["La", "6c", 0, 0, 0.1383], ["Y", "3a", 0, 0, 0], ["Rh", "3b", 0, 0, 0.5], ["Rh", "6c", 0, 0, 0.3324], ["Rh", "18h", 0.1659, 0.8341, 0.4131]], "relaxed_in": "r²SCAN", "before_relaxation": {"source": "a calculated one from the Alexandria database", "space_group": "R-3m", "cell": {"a": 5.303, "c": 26.9}, "sites": [["La", "6c", 0, 0, 0.1384], ["Y", "3a", 0, 0, 0], ["Rh", "3b", 0, 0, 0.5], ["Rh", "6c", 0, 0, 0.3327], ["Rh", "18h", 0.1662, 0.8338, 0.4136]]}}, "notes_on_the_results": {"notes": ["No lower state came from starting with parallel or opposed spins."]}, "run_times": {"relaxation_and_ground_state": ["The learned potential PET-MAD, first guess at the structure, which DFT may not use (12 atoms): 18 s on 4 vCPUs (AMD EPYC).", "r²SCAN single point, 18 runs (12 atoms): from 11 s (196 k-points, light settings) to 40 s (196 k-points, spin-polarised, light settings) on 4 vCPUs (AMD EPYC), summing to 7.4 min.", "r²SCAN single point, 3 runs (12 atoms, 196 k-points, spin-polarised, light settings): 20 to 23 s each on 16 vCPUs (AMD EPYC), summing to 66 s.", "r²SCAN relaxation (12 atoms, 196 k-points, 5 steps): 9 s on 16 vCPUs (AMD EPYC).", "r²SCAN single point with band energies (12 atoms, 256 k-points, bands at 150 k-points): 13 s on 16 vCPUs (AMD EPYC).", "Together these used 54 vCPU-minutes."]}}